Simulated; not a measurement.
{"formula": "Sc6SbAs3S2", "space_group": "C2/m", "property": "Mössbauer parameters", "of": {"nucleus": "121Sb"}, "method": {"name": "r²SCAN", "program": "dft", "known_error": "In our tests its isomer shifts missed 16 measured ones by 0.5 mm/s on average, and its quadrupole couplings missed 83 measured ones of various elements, three of them Sb's, by 10% in the median."}, "notes": ["The parameters are for atoms at rest. Velocities are for the γ ray of 37.13 keV. The coupling is eQVzz, for the ground level's tabulated quadrupole moment Q of −543 mb (Stone, IAEA, INDC(NDS)-0833, 2021).", "The isomer shift is against InSb, from the density at the nucleus by a straight line that is fitted to the measured shifts of 16 sites. In our tests that line put InSb itself at +0.47 mm/s, and not at zero. How well it ranks similar crystals hasn't been tested.", "Spin–orbit coupling is left out, which can move the gradients at and beside Sb. In our tests it moved some heavy elements' by next to nothing, and Bi's in Bi₂Se₃ by over half."], "caution": "Some of these results are doubtful; see the notes after them.", "structure": {"cell": {"a": 16.829, "b": 3.863, "c": 7.754, "beta": 103.28}, "sites": [["Sc", "4i", 0.1677, 0, 0.5849], ["Sc", "4i", 0.1736, 0, 0.0867], ["Sc", "4i", 0.4979, 0, 0.7336], ["Sb", "2a", 0, 0, 0], ["As", "2c", 0, 0, 0.5], ["As", "4i", 0.3351, 0, 0.1689], ["S", "4i", 0.3304, 0, 0.662]], "relaxed_in": "r²SCAN", "starting_structure": "a calculated one from the Alexandria database"}, "values": {"sites": {"Sb": {"isomer_shift_mm_per_s": 1.38, "quadrupole_coupling_mm_per_s": 0.63, "Vzz_1e21_V_per_m2": -1.44, "asymmetry": 0.12, "Vzz_axis": "at 43° to its shortest bond (to Sc)"}}}, "ground_state": {"method": "r²SCAN", "program": "dft", "energy_above_hull_meV_per_atom": 38, "magnetic_order": "none"}, "notes_on_the_results": {"notes": ["At Sb, a coarser mesh of k-points changes the quadrupole coupling by 0.05 mm/s.", "By Löwdin's projections, Sb's valence shell holds 1.56 s and 4.07 p electrons, of which the p orbital along the axis of Vzz holds 1.36 electrons, and the two across it 1.35 each on average. These counts move charge from anions to cations, so they compare only between sites with like neighbours, and to about 0.03 electron. In our tests an imbalance of under 0.2 electron followed the gradient poorly. In a few test crystals an s electron was worth about −19 mm/s of shift, and a p electron +1."]}, "run_times": {"this_property": ["r²SCAN single point with electric field gradients, 2 runs (12 atoms): 16 s (392 k-points) and 24 s (864 k-points) on 16 vCPUs (AMD EPYC).", "r²SCAN single point (12 atoms, 392 k-points): 22 s on 16 vCPUs (AMD EPYC).", "Together these used 17 vCPU-minutes."]}}